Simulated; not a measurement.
{"formula": "Pd9Al2Te", "space_group": "P4/mmm", "property": "plasma frequency and Fermi velocity", "method": {"name": "r²SCAN", "program": "The DFT code and BoltzTraP2 26.3.1", "known_error": "In our tests on 28 metals, its plasma frequencies missed the measured ones by 13% in the median and were mostly too high, most of all in the magnets Fe and FeSn, at 1.7 and 2.6 times the measured."}, "notes": ["BoltzTraP2 interpolated the bands from 13311 irreducible k-points. The sums over the Fermi surface are at 300 K, without spin–orbit coupling. The plasma frequency is Drude's, unscreened. All electrons are taken to have one mean free path λ, which isn't calculated. Correlations that make electrons heavier are left out."], "values": {"plasma_frequency_eV": 2.9, "rms_fermi_velocity_1e5_m_per_s": 2.67, "resistivity_times_mean_free_path_1e-16_ohm_m2": 18.6, "lowest_plasma_frequency_eV": 2.64, "highest_plasma_frequency_eV": 3.02, "resistivity_times_mean_free_path_along_best_axis_1e-16_ohm_m2": 17.2, "resistivity_times_mean_free_path_along_worst_axis_1e-16_ohm_m2": 22.2}, "structure": {"cell": {"a": 3.941, "c": 11.757}, "sites": [["Pd", "1a", 0, 0, 0], ["Pd", "2e", 0, 0.5, 0.5], ["Pd", "2g", 0, 0, 0.3381], ["Pd", "4i", 0, 0.5, 0.1784], ["Al", "2h", 0.5, 0.5, 0.3433], ["Te", "1c", 0.5, 0.5, 0]], "relaxed_in": "r²SCAN", "starting_structure": "a calculated one from the Alexandria database"}, "ground_state": {"method": "r²SCAN", "program": "dft", "energy_above_hull_meV_per_atom": 57, "magnetic_order": "none"}, "notes_on_the_results": {"notes": ["The plasma frequency is 3.02 eV in the ab plane and 2.64 along c, with a root mean square of 2.90. On their own k-mesh, these sums have 0.69 states per eV and atom at the Fermi level.", "The resistivity times λ is 17.2 × 10⁻¹⁶ Ω m² in the ab plane and 22.2 along c, with a harmonic mean of 18.6."]}, "run_times": {"this_property": ["r²SCAN single point with band energies (12 atoms, 256 k-points, bands at 56 k-points): 32 s on 4 vCPUs (Intel Xeon).", "r²SCAN single point with band energies, 34 runs (12 atoms, 256 k-points): from 8 s (bands at 300 k-points) to 58 s (bands at 818 k-points) on 16 vCPUs, summing to 17 min.", "BoltzTraP2, band interpolation and Boltzmann transport, 5 runs (12 atoms, 9 bands): from 3 s (56 irreducible k-points) to 23 s (1,800 irreducible k-points) on 4 vCPUs (Intel Xeon), summing to 41 s.", "BoltzTraP2, band interpolation and Boltzmann transport, 2 runs (12 atoms, 9 bands): 1.8 min (4,908 irreducible k-points) and 13 min (13,311 irreducible k-points) on 32 vCPUs.", "Together these used 13 vCPU-hours."]}}